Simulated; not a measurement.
{"formula": "Pb4V2O4(Se2O5)(SeO3)4", "space_group": "Fdd2", "property": "relaxed structure and ground state", "method": {"name": "r²SCAN+D4", "program": "dft", "in_general": "The crystal is relaxed with density functional theory in a plane-wave PAW code, using r²SCAN+D4, with spin. That is r²SCAN, a meta-GGA functional, with the D4 correction for dispersion forces. DFT starts from a learned potential's guess (PET-MAD or PET-OMat) where that lies near the starting structure, and from the starting structure too where the guess goes far. A few collinear magnetic orders are tried wherever a moment survives, and the relaxation keeps the starting symmetry unless such an order lowers it. All this is at 0 K, for perfectly ordered crystals, without zero-point energy, spin–orbit coupling or a Hubbard U. D4 adds an attraction between pairs of atoms, whose strength goes by their elements, their numbers of neighbours and their estimated charges, and a term for triples. For many elements the pairs' strength can change abruptly with the number of neighbours, which put steps of up to 40 meV per atom in the energies of their measured crystals as we scaled the cells. Such steps turned up with Be, Na, Mg, K, Ca, Cr, Mn, Fe, Co, Ni, Rb, Sr, Tc, Ru, Pd, In, Sn, Cs, Ba, Eu, Re, Os, Tl and Pb, though seldom with some of them. Smaller ones, of up to about 7 meV per atom, also turned up with some of the other elements, most often Mo and W.", "caveats": ["Spin–orbit coupling, which is left out, may narrow this gap. In our tests on 186 insulators with lead, pooled over methods from PBE and r²SCAN to hybrids and G₀W₀, it took 0.3 eV off the gap in the median, and up to 1.4."]}, "notes": ["The dispersion term of r²SCAN+D4 can change abruptly with an atom's number of neighbours. As we scaled measured crystals' cells, this put steps of up to 13 meV per atom in the energies of some with Pb. We didn't check this crystal or its elements' references for such a step. One could make its cell and energy wrong."], "values": {"volume_Å3_per_atom": 14.9, "density_g_per_cm3": 5.88, "formation_energy_eV_per_atom": -1.397, "band_gap_eV": 2.5, "least_direct_gap_eV": 2.52, "magnetic_order": "none"}, "structure": {"cell": {"a": 12.277, "b": 24.702, "c": 12.969}, "sites": [["Pb", "16b", 0.1057, 0.212, 0], ["Pb", "16b", 0.1178, 0.1316, 0.7204], ["V", "16b", 0.1098, 0.1324, 0.2568], ["Se", "16b", 0.0979, 0.0586, 0.9622], ["Se", "16b", 0.1079, 0.4509, 0.7257], ["Se", "16b", 0.1179, 0.031, 0.5051], ["O", "8a", 0, 0, 0.442], ["O", "16b", 0.0151, 0.4273, 0.5363], ["O", "16b", 0.0273, 0.4052, 0.7916], ["O", "16b", 0.0461, 0.2096, 0.565], ["O", "16b", 0.0474, 0.057, 0.8405], ["O", "16b", 0.0573, 0.0579, 0.6099], ["O", "16b", 0.0625, 0.1685, 0.1612], ["O", "16b", 0.0672, 0.2272, 0.8025], ["O", "16b", 0.0711, 0.1566, 0.3965], ["O", "16b", 0.0732, 0.3297, 0.4621], ["O", "16b", 0.0847, 0.369, 0.2082]], "relaxed_in": "r²SCAN+D4", "starting_structure": "a measured one from the Crystallography Open Database", "before_relaxation": {"space_group": "Fdd2", "cell": {"a": 12.215, "b": 25.029, "c": 13.015}, "sites": [["Pb", "16b", 0.1076, 0.2117, 0], ["Pb", "16b", 0.1216, 0.1295, 0.722], ["V", "16b", 0.1074, 0.1321, 0.2568], ["Se", "16b", 0.0979, 0.0598, 0.9608], ["Se", "16b", 0.1096, 0.4501, 0.7256], ["Se", "16b", 0.118, 0.0287, 0.5089], ["O", "8a", 0, 0, 0.4459], ["O", "16b", 0.0154, 0.427, 0.5333], ["O", "16b", 0.0303, 0.4059, 0.7921], ["O", "16b", 0.0435, 0.2107, 0.5601], ["O", "16b", 0.0477, 0.0562, 0.8403], ["O", "16b", 0.0582, 0.0557, 0.6135], ["O", "16b", 0.0593, 0.1678, 0.1602], ["O", "16b", 0.0693, 0.2258, 0.8046], ["O", "16b", 0.0697, 0.1571, 0.3961], ["O", "16b", 0.0772, 0.3317, 0.4604], ["O", "16b", 0.0874, 0.3697, 0.2046]]}}, "measured": ["Measured at an unlisted temperature: a = 12.215 Å, b = 25.029 Å and c = 13.015 Å (Yeon et al., Inorganic Chemistry, 2011; COD 4327891). The relaxed volume is 1.2% smaller. In the measured cell, the relaxed fractional coordinates put every atom within 0.08 Å of its measured place."], "notes_on_the_results": {"notes": ["Relaxed Pb₄V₂O₄(Se₂O₅)(SeO₃)₄: space group Fdd2, 66 atoms in the primitive cell, 14.90 Å³ per atom, 5.88 g/cm³", "Neighbours: Pb1 has 7 O at 2.41 to 2.88 Å [2 more O at 3.11 to 3.17 Å]. Pb2 has 7 O at 2.43 to 2.93 Å [1 more O at 3.15 Å]. V has 5 O (2 at 1.63 to 1.65 and 3 at 1.93 to 1.97 Å, the nearest two 110° apart). Se1, Se2 and Se3 have 3 O at 1.67 to 1.83 Å [SeO₃ trigonal pyramid]. O1 has 2 Se at 1.83 Å (127° apart). O2 has 1 Se at 1.72 Å and 1 V at 1.93 Å (Se–O–V 130°). O3 and O9 have 1 Se at 1.73 to 1.74 Å, 1 V at 1.97 Å (Se–O–V 128 to 133°) and 1 Pb at 2.72 to 2.84 Å. O4 and O8 have 1 Se at 1.67 Å and 2 Pb at 2.63 to 2.93 Å. O5 has 1 Se at 1.70 Å and 3 Pb (1 at 2.56, 1 at 2.67 and 1 at 2.88 Å). O6 has 1 Se at 1.69 Å and 1 Pb at 2.43 Å (Se–O–Pb 129°). O7 and O10 have 1 V at 1.63 to 1.65 Å and 1 Pb at 2.41 to 2.48 Å (V–O–Pb 135 to 145°). O11 has 1 Se at 1.71 Å and 2 Pb at 2.47 and 2.49 Å. The shortest Pb–V distance is 3.82 Å and Pb–Pb 3.98 Å.", "DFT ends in this structure both from the starting structure and from a learned potential's guess.", "Formation energy: −1.397 eV per atom, from fcc Pb (space group Fm-3m), bcc V (space group Im-3m), trigonal Se (space group P3_121) and O₂ molecules.", "Magnetism: no moments survive from a start with parallel spins.", "Band gap (r²SCAN+D4): 2.50 eV, indirect, from Γ to a point near k = (0.6, 0, 0). The least direct gap is 2.52 eV, at Γ. Spin–orbit coupling, which is left out, may narrow this gap. In our tests on 186 insulators with lead, pooled over methods from PBE and r²SCAN to hybrids and G₀W₀, it took 0.3 eV off the gap in the median, and up to 1.4. Here k is in the reciprocal axes of the conventional cell."]}, "run_times": {"this_calculation": ["The learned potential PET-OMat, first guess at the structure, which DFT may not use (66 atoms): 19 s on 4 vCPUs (Intel Xeon).", "r²SCAN+D4 single point, 3 runs (66 atoms): from 54 s (9 k-points, spin-polarised) to 73 s (45 k-points) on 16 vCPUs (Intel Xeon), summing to 3.0 min.", "r²SCAN+D4 relaxation, 2 runs (66 atoms, 9 k-points): 43 s (10 steps) and 58 s (8 steps) on 16 vCPUs.", "r²SCAN+D4 single point with band energies, 3 runs (66 atoms, 9 k-points): from 26 s (bands at 11 k-points) to 68 s (bands at 42 k-points) on 16 vCPUs, summing to 2.2 min.", "Together these used 1.9 vCPU-hours."]}}